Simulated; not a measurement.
{"formula": "ZrCl4", "space_group": "P2/c", "property": "spin–orbit splittings at the band edges", "method": {"name": "r²SCAN with spin–orbit coupling", "program": "dft", "known_error": "In our tests on 11 semiconductors with no atom heavier than tellurium, r²SCAN's split-off energies were typically 5% under the measured ones (in Carrier and Wei, arXiv:cond-mat/0403409), while its gaps are usually too narrow, and its spin splittings have had only one test against measurement (Sakano et al., arXiv:1205.3005)."}, "notes": ["The bands, and so the gap, were made self-consistent with spin–orbit coupling, with no atom moved.", "The crystal has an inversion, which with time reversal keeps every level twofold, so no band's spins are split.", "Coordinates of k are in the reciprocal axes of the conventional cell.", "The remaining notes are on the crystal's structure and ground state.", "The gap of a halide in r²SCAN+rVV10 is typically 25 to 35% too narrow, by our tests."], "values": {"r²SCAN_gap_without_the_coupling_eV": 3.93, "r²SCAN_gap_with_the_coupling_eV": 3.92, "valence_top_at": "Γ", "conduction_bottom_at": "near k = (0.34, 0, −0.48)", "valence_spin_splitting_meV": 0, "valence_spin_splitting_coefficient_α_eV_Å": 0, "conduction_spin_splitting_meV": 0, "conduction_spin_splitting_coefficient_α_eV_Å": 0}, "structure": {"cell": {"a": 6.307, "b": 7.341, "c": 6.214, "beta": 109.05}, "sites": [["Zr", "2e", 0, 0.1672, 0.25], ["Cl", "4g", 0.2306, 0.1093, 0.9973], ["Cl", "4g", 0.2572, 0.3684, 0.4852]], "relaxed_in": "r²SCAN+rVV10", "starting_structure": "a measured one from the Crystallography Open Database"}, "ground_state": {"method": "r²SCAN+rVV10", "program": "dft", "energy_above_hull_meV_per_atom": 0, "magnetic_order": "none"}, "notes_on_the_results": {"notes": ["Without the coupling, neither edge is a threefold level that lies clear of the other bands, so no split-off energy is given."]}, "run_times": {"this_property": ["r²SCAN single point, 2 runs (10 atoms): 7 s (45 k-points) and 11 s (144 k-points) on 4 vCPUs (AMD EPYC).", "r²SCAN single point with band energies (10 atoms, 45 k-points, bands at 86 k-points): 8 s on 16 vCPUs (Intel Xeon).", "r²SCAN single point with band energies, 3 runs (10 atoms, 45 k-points): from 7 s (bands at 10 k-points) to 11 s (bands at 26 k-points) on 4 vCPUs (AMD EPYC), summing to 28 s.", "r²SCAN+SOC single point with band energies (10 atoms, 45 k-points, with a search for the band edges over many further k-points): 12 s on 16 vCPUs (AMD EPYC).", "Together these used 8.4 vCPU-minutes."]}}